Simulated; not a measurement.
{"formula": "MnInCr2O6", "space_group": "P1", "property": "electric field gradients and quadrupole couplings", "method": {"name": "r²SCAN+U (U = 1.7 eV on Mn and 1 eV on Cr)", "program": "dft", "known_error": "In our tests on 74 crystals, none a known magnet or with a U, 83 quadrupole couplings lay typically 10% from the measured ones, but small ones can be far off, and in four salts with nearly degenerate d orbitals Fe's Mössbauer splittings were mostly 1.6 to 3 times too large."}, "notes": ["The gradients are for atoms at rest. Vzz is the tensor's principal value of largest size. A coupling is the size of eQVzz/h, for the isotope's tabulated quadrupole moment Q (Stone, IAEA, INDC(NDS)-0833, 2021). A site's number counts its element's sites in the structure's order.", "Spin–orbit coupling is left out, which can move the gradients at and beside In. In our tests it moved some heavy elements' by next to nothing, and Bi's in Bi₂Se₃ by over half.", "The gradients are those of the magnetic state, whose order, uneven filling of the orbitals or slight distortion can give a site a gradient or an asymmetry that the structure's symmetry forbids. Where it makes a site's atoms differ, the largest is given. An NQR line leaves out the hyperfine field of that order, which would split it.", "The remaining notes are on the crystal's structure and ground state.", "In our tests on oxides, the gap in r²SCAN with a U missed measured ones by 0.5 eV on average, and was about as often too wide as too narrow.", "r²SCAN+U can choose the wrong magnetic order, or give one to a crystal that really has none."], "caution": "Some of these results are doubtful; see the notes after them.", "values": {"sites": {"Mn": {"Vzz_1e21_V_per_m2": -6.13, "asymmetry": 0.28, "isotope": "55Mn", "quadrupole_coupling_size_MHz": 48.9, "highest_NQR_line_MHz": 14.5}, "In": {"Vzz_1e21_V_per_m2": 8.31, "asymmetry": 0.94, "Vzz_axis": "at 84° to its shortest bond (to O)", "isotope": "115In", "quadrupole_coupling_size_MHz": 155, "highest_NQR_line_MHz": 23.9}, "Cr1": {"Vzz_1e21_V_per_m2": 2.29, "asymmetry": 0.28, "isotope": "53Cr", "quadrupole_coupling_size_MHz": 8.3, "highest_NQR_line_MHz": 4.2}, "Cr2": {"Vzz_1e21_V_per_m2": 2.77, "asymmetry": 0.15, "isotope": "53Cr", "quadrupole_coupling_size_MHz": 10.0, "highest_NQR_line_MHz": 5.04}, "O1": {"Vzz_1e21_V_per_m2": -4.58, "asymmetry": 0.43, "isotope": "17O", "quadrupole_coupling_size_MHz": 2.84, "highest_NQR_line_MHz": 0.823}, "O2": {"Vzz_1e21_V_per_m2": -5.23, "asymmetry": 0.3, "isotope": "17O", "quadrupole_coupling_size_MHz": 3.24, "highest_NQR_line_MHz": 0.954}, "O3": {"Vzz_1e21_V_per_m2": -6.06, "asymmetry": 0.16, "isotope": "17O", "quadrupole_coupling_size_MHz": 3.75, "highest_NQR_line_MHz": 1.12}, "O4": {"Vzz_1e21_V_per_m2": -3.85, "asymmetry": 0.74, "isotope": "17O", "quadrupole_coupling_size_MHz": 2.38, "highest_NQR_line_MHz": 0.658}, "O5": {"Vzz_1e21_V_per_m2": -3.19, "asymmetry": 0.71, "isotope": "17O", "quadrupole_coupling_size_MHz": 1.97, "highest_NQR_line_MHz": 0.547}, "O6": {"Vzz_1e21_V_per_m2": -4.8, "asymmetry": 0.43, "isotope": "17O", "quadrupole_coupling_size_MHz": 2.97, "highest_NQR_line_MHz": 0.862}}}, "structure": {"cell": {"a": 5.104, "b": 5.131, "c": 5.41, "alpha": 62.08, "beta": 63.43, "gamma": 61.38}, "sites": [["Mn", "1a", 0, 0, 0], ["In", "1a", 0.491, 0.4871, 0.5351], ["Cr", "1a", 0.2044, 0.2034, 0.3921], ["Cr", "1a", 0.6962, 0.6982, 0.908], ["O", "1a", 0.0674, 0.4019, 0.7084], ["O", "1a", 0.2999, 0.9269, 0.1764], ["O", "1a", 0.4313, 0.8316, 0.6691], ["O", "1a", 0.5749, 0.3242, 0.1839], ["O", "1a", 0.8312, 0.0683, 0.6983], ["O", "1a", 0.9254, 0.5991, 0.182]], "relaxed_in": "r²SCAN+U (U = 1.7 eV on Mn and 1 eV on Cr)", "starting_structure": "a calculated one from the Alexandria database"}, "ground_state": {"method": "r²SCAN+U", "program": "dft", "energy_above_hull_meV_per_atom": 69, "magnetic_order": "antiferromagnetic"}, "notes_on_the_results": {"notes": ["By Löwdin's projections, In's p orbital along the axis of Vzz holds 0.40 electrons, and the two across it 0.42 each on average. These counts move charge from anions to cations, so they compare only between sites with like neighbours, and to about 0.03 electron. In our tests an imbalance of under 0.2 electron followed the gradient poorly.", "Where the asymmetry is near 1, Vzz's sign and axis say little.", "The remaining notes are on the crystal's structure and ground state.", "The electrons with a U may settle in several states, and this is the lowest that a search found in this cell."]}, "run_times": {"this_property": ["r²SCAN+U single point with electric field gradients (20 atoms, 192 k-points, spin-polarised): 50 s on 16 vCPUs (AMD EPYC).", "r²SCAN+U single point (20 atoms, 192 k-points, spin-polarised): 57 s on 16 vCPUs (AMD EPYC).", "Together these used 29 vCPU-minutes."]}}